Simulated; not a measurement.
{"formula": "NaLi3TiS4", "space_group": "P-43m", "property": "Bader charges", "method": {"name": "r²SCAN, with Bader's analysis of the density", "program": "our DFT code", "known_error": "In our tests on over 100 crystals, our DFT code's and VASP's mean charges of an element differed by 0.01 e in the median, and by about 0.3 e at most, in perchlorates, where our DFT code's match a calculation with all the electrons."}, "notes": ["A Bader charge is not an oxidation state: in a salt it's usually smaller, and in an alloy it also counts how the atoms share the space.", "Our own script averages the atoms' charges, and gives any maximum of the density on a bond between two like atoms of a non-metal or metalloid to those atoms.", "The remaining notes are on the crystal's structure and ground state.", "The gap in r²SCAN is typically 20 to 30% too narrow, by our tests."], "structure": {"cell": {"a": 5.906}, "sites": [["Na", "1a", 0, 0, 0], ["Li", "3c", 0, 0.5, 0.5], ["Ti", "1b", 0.5, 0.5, 0.5], ["S", "4e", 0.2801, 0.2801, 0.2801]], "relaxed_in": "r²SCAN", "starting_structure": "a calculated one, made by putting other elements into a structure from the Materials Project or the Crystallography Open Database and relaxing it with the learned potential PET-OMat"}, "values": {"mean_charges_e": {"Na": 0.89, "Li": 0.88, "Ti": 1.76, "S": -1.32}, "mean_basin_volumes_Å3": {"Na": 11.5, "Li": 3.7, "Ti": 9.9, "S": 43.1}}, "ground_state": {"method": "r²SCAN", "program": "our DFT code", "energy_above_hull_meV_per_atom": 23, "magnetic_order": "none"}, "run_times": {"this_property": ["Our DFT code, r²SCAN single point with Bader charges (9 atoms, 256 k-points): 14 s on 4 vCPUs (Intel Xeon)."]}}